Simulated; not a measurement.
{"property": "adsorption energy", "adsorbate": "BCl3", "adsorbate_name": "boron trichloride", "adsorbate_formula": "BCl3", "surface": "TiN(111), with a full layer of O in the places of the next N, and H on one O in three", "series": ["Adsorption of chlorinating gases on TiN(111), with a full layer of O in the places of the next N, and H on one O in three, changing the gas", "Adsorption of BCl3 on the metals, nitrides and oxides that meet in selective deposition, changing the surface", "Adsorption of BCl3 on TiN(111), changing how the surface is ended"], "definition": "The energy of the slab with one adsorbate, less those of the relaxed clean slab and the free adsorbate, so that a negative one means binding. It has no zero-point, thermal or spin–orbit term.", "method": "Plane-wave PAW DFT, with a dipole correction and Gaussian smearing of 0.2 eV, extrapolated to none. r²SCAN+rVV10 relaxed the slabs at a cutoff of 570 eV with a shifted 2×2 mesh, and their energies are single points with a shifted 3×3 mesh. rev-vdW-DF2 and vdW-DF2 each relaxed the lowest structure and its references again, with no search of its own (so a looser form may be lower in it) and with the slab scaled to its own lattice, at 510 eV (570 for vdW-DF2). The free adsorbate is in a box, at Γ with 0.01 eV of smearing. The DFT code's cutoffs are the middle of a smooth edge, and its single points have its search for lower electronic states. The slab's runs have no spin.", "slab": "The slab was cut from the bulk crystal, with 7 atomic layers, of which 4 are Ti. The lowest 3 are held at the bulk's places. A held layer of O covers its back. Its cell has 48 Ti, 36 N, 24 O and 4 H, and one adsorbate on one side, which is 1.08 per nm².", "search": "The learned potential PET-MAD with D3 and another learned potential proposed poses from 208 starts and 48 further moves. DFT took a few steps in 6 trials, and went on to relax 3. The search was for the whole molecule, and didn't look for its reactions, whose products may lie much lower. Starts were put in contact, so a barrier may lie between the gas and a structure here.", "known_errors": "This sort of face wasn't checked against measurements. On others r²SCAN+rVV10 mostly bound small adsorbates too strongly, with mean errors of 23% for atoms, radicals and CO on bare metals, 31% for other molecules there and 41% on bare conducting compounds. Against the RPA on its own structures, on Cu, Ru, Mo and TiN, r²SCAN+rVV10 bound molecules more strongly by 0.42 eV on average (44%, in 38 cases), and atoms and radicals by 0.45 eV (12%, in 17). rev-vdW-DF2 did so by 21% and 13%. In 70 random cases, two searches that were at least as thorough as this one differed by over 0.05 eV in five (by up to 1.2 eV, or about 50%), and in a sixth only one of them found a minimum with the molecule whole. So a lower structure is missed in a few per cent or more. In 25 cases, 1.3 to 2 times the area moved the energy by 0.02 eV on average (1%), and 0.19 at most. On ten metallic faces two more held layers moved CO's and O's energies by 0.06 eV on average (2%), and by 0.13 at most.", "notes": ["The full, ordered layer is an idealised ending."], "adsorption_energy_eV": {"r²SCAN+rVV10": -1.33, "rev-vdW-DF2": -1.22, "vdW-DF2": -0.81}, "agreement": "The 3 functionals agree on the sign. They span 0.52 eV, or 39% of r²SCAN+rVV10's value.", "log10_of_the_desorption_rate_per_s": {"about": "Only an estimate, which takes the binding energy for the barrier. Its prefactor of 1e16 per second is assumed, and could be off by two or three powers of ten. Each 0.1 eV of error in the energy is about another, and r²SCAN+rVV10 mostly binds too strongly, so the true rate is probably higher, and may lie outside the range. A reaction may come first.", "150 °C": {"r²SCAN+rVV10": 0, "range_over_the_functionals": [0, 6]}, "300 °C": {"r²SCAN+rVV10": 4, "range_over_the_functionals": [4, 9]}}, "in_r²SCAN+rVV10": {"geometry": {"about": "A bond here is a distance within 0.4 Å of the sum of two covalent radii, or 0.3 Å with H.", "binding": "Its B is bonded to 1 O of the surface. It accepts 3 hydrogen bonds.", "bonds_to_the_surface": {"adsorbate B (which had bonds to 3 Cl) to surface O (which had bonds to 3 Ti)": {"ang": [1.47], "bond_index_ICOBI": [0.89]}}, "hydrogen_bonds_ang": [{"surface O–H···Cl": 1.98}, {"surface O–H···Cl": 1.98}, {"surface O–H···Cl": 1.98}], "height_of_its_lowest_B_over_the_outermost_O_ang": 1.73, "its_most_changed_bonds_free_and_adsorbed_ang": {"B–Cl": [[1.739, 1.884], [1.739, 1.884], [1.739, 1.884]]}, "angles_free_and_adsorbed_deg": {"at its bonded B": [[120.0, 120.0, 120.0], [105.4, 105.4, 105.4]]}, "largest_move_in_the_slab_but_for_H_ang": {"O": 0.3}, "shortest_distance_to_its_periodic_images_ang": 7.63}, "parts_of_the_energy_eV": {"straining_the_slab": 0.85, "straining_the_adsorbate": 2.32, "joining_the_two_in_those_shapes": -4.5}, "rVV10's_term_within_the_whole_eV": -0.42, "bader_charges_e": {"net_on_the_adsorbate's_atoms": 0.1, "at_its_closest_bonds_before_and_after": {"adsorbate B (which had bonds to 3 Cl)": [2.12, 2.15], "surface O (which had bonds to 3 Ti)": [-1.23, -1.51]}}, "dipole_of_the_free_adsorbate_debye": 0.0, "work_function_clean_and_covered_eV": [3.53, 5.23], "vibrations": {"about": "Harmonic and unscaled. The slab is fixed but for atoms bonded to the adsorbate (unless 6.5 or more times as heavy as their partner), so some modes are partly the slab's. The zero-point change is with all of it fixed. The adsorbed list has only modes with over 12% of their kinetic energy on the adsorbate. Modes against the surface are rough, and those under 100 cm⁻¹ aren't listed.", "free_per_cm": [956, 953, 471, 455, 254, 254], "adsorbed_per_cm": [858, 676, 676, 561, 410, 409, 337, 248, 248, 187, 186, 185], "change_of_zero_point_energy_on_adsorption_eV": 0.03}, "other_relaxed_structures": [{"binding": "No atom of it is within bonding distance of the surface. It accepts 3 hydrogen bonds.", "energy_from_the_same_zero_eV": -0.61}], "structure": {"about": "In Å, from the slab's nearest atom, with z along the outward normal.", "cell_ang": [[10.347, 0.0, 0.0], [-5.174, 8.961, 0.0], [0.0, 0.0, 31.0]], "adsorbate": ["B 0.00 0.00 1.47", "Cl 1.71 0.26 2.21", "Cl -1.08 1.35 2.21", "Cl -0.63 -1.61 2.21"], "nearest_atoms_of_the_slab": ["O 0.00 0.00 0.00", "H 2.48 1.33 0.74", "H -0.09 -2.82 0.74", "H -2.40 1.47 0.74", "O 2.60 1.51 -0.23", "O 0.00 -3.01 -0.23", "O -2.61 1.50 -0.23", "O 0.00 2.99 -0.32", "O -2.59 -1.50 -0.32", "O 2.59 -1.49 -0.32", "Ti 0.90 -1.46 -1.32", "Ti -1.72 -0.05 -1.33", "Ti 0.81 1.52 -1.32"]}}, "as_the_other_functionals_relaxed_it": {"rev-vdW-DF2": {"lattice_longer_by_percent": 0.1, "bond_from_its_B_to_O_ang": 1.48}, "vdW-DF2": {"lattice_longer_by_percent": 2.5, "bond_from_its_B_to_O_ang": 1.5}}, "orbital_levels_from_the_vacuum_eV": {"about": "An empty level within 1.2 eV of the vacuum is left out.", "r²SCAN+rVV10": {"free_adsorbate": {"highest_filled": -8.0, "lowest_empty": -2.4}}}, "runs_below": "They are those on the slab with its adsorbate, and any that ran out of memory. The references' had like inputs, and are left out with their warnings. The first steps were stopped after six on purpose, which the DFT code can call a failure.", "run_times": ["relaxations with a learned potential, and not DFT (116 atoms): 23 s on one shared H100.", "search for poses with the learned potential PET-MAD-S 1.6.0 and D3 (116 atoms): 1,270 s on 16 vCPUs (AMD EPYC).", "r²SCAN+rVV10 first steps from several poses in the DFT code, 2 runs (116 atoms): 694 to 765 s each on 8 vCPUs (AMD EPYC).", "r²SCAN+rVV10 forces at displaced structures, for vibrations, in the DFT code (116 atoms): 2,855 s on 8 vCPUs (AMD EPYC).", "run in the DFT code that needed more memory, 2 runs: 444 to 744 s each on 8 vCPUs (AMD EPYC).", "r²SCAN+rVV10 single point (116 atoms): 485 s on 16 vCPUs (AMD EPYC).", "r²SCAN+rVV10 single point, 2 runs (116 atoms): 584 to 587 s each on 8 vCPUs (AMD EPYC).", "rev-vdW-DF2 relaxation (116 atoms): 176 s on 8 vCPUs (AMD EPYC).", "rev-vdW-DF2 single point (116 atoms): 161 s on 8 vCPUs (AMD EPYC).", "vdW-DF2 relaxation (116 atoms): 216 s on 8 vCPUs (AMD EPYC).", "vdW-DF2 single point (116 atoms): 119 s on 16 vCPUs (AMD EPYC)."]}